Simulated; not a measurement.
{"formula": "Ni2MnIrO8", "space_group": "Cmmm", "property": "magnetic moments under pressure", "method": {"name": "r²SCAN+U (U = 2.4 eV on Ni and 1.7 eV on Mn), from cells of slightly less and more volume with the shape and atoms relaxed, at 0 K", "program": "dft", "known_error": "In our tests of r²SCAN on three strongly magnetic metals, the net moment's fall with pressure was within 12% of the measured one in two of them, but three times too small in YFe₂, and in 29 crystals whose d ln m/d ln V was 1 or more, another meta-GGA found no magnetic order in half, and typically differed by a factor of two in the rest."}, "notes": ["The values leave out spin–orbit coupling.", "The remaining notes are on the crystal's structure and ground state.", "r²SCAN+U can choose the wrong magnetic order, or give one to a crystal that really has none."], "caution": "Some of these results are doubtful; see the notes after them.", "values": {"log_moment_slope_with_log_volume": 1.28, "hydrostatic_bulk_modulus_GPa": 168}, "structure": {"cell": {"a": 6.232, "b": 6.453, "c": 5.949}, "sites": [["Ni", "4k", 0, 0, 0.2443], ["Mn", "2b", 0.5, 0, 0], ["Ir", "2c", 0.5, 0, 0.5], ["O", "4g", 0.2068, 0, 0], ["O", "4h", 0.2052, 0, 0.5], ["O", "8n", 0, 0.3114, 0.2464]], "relaxed_in": "r²SCAN+U (U = 2.4 eV on Ni and 1.7 eV on Mn)", "starting_structure": "a calculated one from the Alexandria database"}, "ground_state": {"method": "r²SCAN+U", "program": "dft", "energy_above_hull_meV_per_atom": 98, "magnetic_order": "ferrimagnetic"}, "notes_on_the_results": {"notes": ["With 2% less and more volume (steps of 0.02 in ln V), and the shape and atoms relaxed, in the same magnetic order, the pressure changes by +3.53 and −3.19 GPa, which is a bulk modulus of 168 GPa. Each 1% of volume changes a by 0.32%, b by 0.49% and c by 0.19%.", "The integral of the spin density's size, which is 0.64 μB per atom, changes by −2.66% when squeezed and by +2.45% when stretched, so d ln m/d ln V is 1.28. The net moment changes by −0.130 and +0.117 μB per formula unit.", "Its elastic constants didn't settle whether the structure is mechanically stable, and these results are for it with its symmetry kept.", "The remaining notes are on the crystal's structure and ground state.", "Against the structure on which the magnetic orders were first compared, the lowest one's relaxation shifts atoms by up to 0.06 Å.", "The crystal comes out as a metal with its U, which suits insulators: a U favours moments, and an order of charges or orbitals that would open a gap can be missed."]}, "run_times": {"this_property": ["r²SCAN+U relaxation in a fixed cell, 6 runs (12 atoms, 768 k-points, spin-polarised): from 31 s to 39 s (both of those: 4 steps) on 16 vCPUs (AMD EPYC), summing to 3.5 min."]}}